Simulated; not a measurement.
{"formula": "C8H8CuF6N4Sb", "space_group": "P-1", "property": "spin–orbit splittings at the band edges", "method": {"name": "r²SCAN with spin–orbit coupling", "program": "dft", "known_error": "In our tests on 11 semiconductors with no atom heavier than tellurium, r²SCAN's split-off energies were typically 5% under the measured ones (in Carrier and Wei, arXiv:cond-mat/0403409), while its gaps are usually too narrow, and its spin splittings have had only one test against measurement (Sakano et al., arXiv:1205.3005)."}, "notes": ["The bands, and so the gap, were made self-consistent with spin–orbit coupling, with no atom moved.", "The crystal has an inversion, which with time reversal keeps every level twofold, so no band's spins are split.", "Coordinates of k are in the reciprocal axes of the conventional cell.", "The remaining notes are on the crystal's structure and ground state.", "r²SCAN+rVV10 puts Cu's and Ag's filled d levels too high, so such a compound's gap is typically 0.6 to 1.1 eV too narrow, and can close."], "caution": "The crystal's structure or ground state is in some doubt; see the notes after the results.", "structure": {"cell": {"a": 7.677, "b": 8.329, "c": 10.551, "alpha": 87.17, "beta": 85.87, "gamma": 68.04}, "sites": [["Cu", "2i", 0.2191, 0.0777, 0.2595], ["Sb", "2i", 0.0452, 0.6892, 0.2088], ["C", "2i", 0.1029, 0.6903, 0.6079], ["C", "2i", 0.1677, 0.7461, 0.8059], ["C", "2i", 0.2832, 0.5673, 0.5929], ["C", "2i", 0.3478, 0.6221, 0.7887], ["C", "2i", 0.3852, 0.1614, 0.0285], ["C", "2i", 0.4375, 0.8792, 0.4665], ["C", "2i", 0.515, 0.1302, 0.9264], ["C", "2i", 0.56, 0.8478, 0.5623], ["N", "2i", 0.0441, 0.7798, 0.7152], ["N", "2i", 0.3689, 0.0315, 0.1034], ["N", "2i", 0.3755, 0.0322, 0.4034], ["N", "2i", 0.407, 0.5315, 0.6827], ["H", "2i", 0.0039, 0.7176, 0.534], ["H", "2i", 0.1202, 0.8178, 0.8926], ["H", "2i", 0.2904, 0.292, 0.0497], ["H", "2i", 0.3896, 0.7807, 0.4372], ["H", "2i", 0.3279, 0.4989, 0.5044], ["H", "2i", 0.446, 0.5938, 0.8631], ["H", "2i", 0.5258, 0.2355, 0.8659], ["H", "2i", 0.6098, 0.7243, 0.6129], ["F", "2i", 0.0537, 0.1201, 0.9047], ["F", "2i", 0.0857, 0.4305, 0.8654], ["F", "2i", 0.1588, 0.2107, 0.6715], ["F", "2i", 0.1497, 0.4985, 0.3225], ["F", "2i", 0.1801, 0.8073, 0.2855], ["F", "2i", 0.2546, 0.5917, 0.0917]], "relaxed_in": "r²SCAN+rVV10", "starting_structure": "a measured one from the Crystallography Open Database"}, "values": {"r²SCAN_gap_without_the_coupling_eV": 1.82, "r²SCAN_gap_with_the_coupling_eV": 1.78, "valence_top_at": "zone-boundary point k = (0.5, 0, 0)", "conduction_bottom_at": "Γ", "valence_spin_splitting_meV": 0, "valence_spin_splitting_coefficient_α_eV_Å": 0, "conduction_spin_splitting_meV": 0, "conduction_spin_splitting_coefficient_α_eV_Å": 0}, "ground_state": {"method": "r²SCAN+rVV10", "program": "dft", "energy_above_hull_meV_per_atom": 233, "magnetic_order": "none"}, "notes_on_the_results": {"notes": ["Without the coupling, neither edge is a threefold level that lies clear of the other bands, so no split-off energy is given.", "The remaining notes are on the crystal's structure and ground state.", "The crystal's relaxation moved far from the starting structure.", "Its volume ends 5% smaller than in the measured structure from which it began. The calculation leaves out thermal and zero-point expansion."]}, "run_times": {"this_property": ["r²SCAN single point, 2 runs (56 atoms): 11 s (18 k-points) and 28 s (75 k-points) on 16 vCPUs (AMD EPYC).", "r²SCAN single point with band energies, 2 runs (56 atoms, 18 k-points): 18 s (bands at 30 k-points) and 32 s (bands at 95 k-points) on 16 vCPUs (AMD EPYC).", "r²SCAN+SOC single point with band energies (56 atoms, 18 k-points, with a search for the band edges over many further k-points): 47 s on 16 vCPUs (AMD EPYC).", "Together these used 36 vCPU-minutes."]}}